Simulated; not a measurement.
{"formula": "Sr2LaYSe4", "space_group": "P2/m", "property": "relaxed structure and formation energy", "method": {"name": "r²SCAN+rVV10", "program": "dft"}, "notes": ["A learned potential took the relaxation's first steps, and DFT finished it. No distortion of lower symmetry was looked for, except any that an order of spins or orbitals brings, so the crystal may be unstable against one.", "The hull is built from a list of measured and predicted phases of these elements, in the same method. Most of those were relaxed by a learned potential and then loosely by DFT, which in a few left the potential's cell as it was.", "In our tests the cohesive energies of 22 transition metals missed by 0.4 eV per atom on average, and a compound carries its elements' errors in proportion.", "The states at the Fermi level are averaged over about 0.1 eV.", "A label such as Sr1 counts that element's sites, in the structure's order.", "Our list of phases has no other structure of this formula, so none was compared."], "structure": {"cell": {"a": 7.377, "b": 4.249, "c": 7.488, "beta": 109.04}, "sites": [["Sr", "1a", 0, 0, 0], ["Sr", "1e", 0.5, 0.5, 0], ["La", "1f", 0, 0.5, 0.5], ["Y", "1g", 0.5, 0, 0.5], ["Se", "2m", 0.2567, 0, 0.7421], ["Se", "2n", 0.2636, 0.5, 0.2642]], "relaxed_in": "r²SCAN+rVV10", "before_relaxation": {"source": "a calculated one from the Alexandria database", "space_group": "P2/m", "cell": {"a": 7.417, "b": 4.28, "c": 7.553, "beta": 109.06}, "sites": [["Sr", "1a", 0, 0, 0], ["Sr", "1e", 0.5, 0.5, 0], ["La", "1f", 0, 0.5, 0.5], ["Y", "1g", 0.5, 0, 0.5], ["Se", "2m", 0.2557, 0, 0.7408], ["Se", "2n", 0.263, 0.5, 0.2649]]}}, "values": {"formation_energy_eV_per_atom": -2.228, "energy_above_hull_meV_per_atom": 47, "cohesive_energy_eV_per_atom": 5.14, "band_gap_eV": 0.0, "states_at_fermi_level_per_eV_per_atom": 0.4, "unenhanced_sommerfeld_coefficient_mJ_per_K2_per_mol_of_atoms": 0.95, "density_g_per_cm3": 5.38, "volume_Å3_per_atom": 27.73, "magnetic_order": "none", "dimensions_of_bonding": 3, "is_polar": false, "nearest_neighbours_Å": {"Y–Se": 2.94, "La–Se": 3.02, "Sr–Se": 3.03}, "neighbours": {"Sr1": "6 Se at 3.11 Å [SrSe₆ octahedron, angles 86 to 94°]", "Sr2": "6 Se at 3.03 Å [SrSe₆ octahedron, angles 86 to 94°]", "La": "6 Se at 3.02 Å [LaSe₆ octahedron]", "Y": "6 Se at 2.94 Å [YSe₆ octahedron]", "Se1": "1 Y at 2.94 Å, 2 La at 3.02 Å and 3 Sr (2 at 3.03 and 1 at 3.11 Å)", "Se2": "2 Y at 2.94 Å, 1 La at 3.02 Å and 3 Sr (1 at 3.03 and 2 at 3.11 Å)"}, "lowest_mixture_of_other_formulas": [{"formula": "SrSe", "space_group": "Fm-3m", "share_of_atoms": 0.5, "formation_energy_eV_per_atom": -2.388, "structure_is_from": "the Materials Project"}, {"formula": "LaYSe2", "space_group": "R-3m", "share_of_atoms": 0.5, "formation_energy_eV_per_atom": -2.164, "structure_is_by_analogy": true}], "energy_above_that_mixture_meV_per_atom": 47}, "notes_on_the_results": {"notes": ["Through its 6 Se, Sr1 shares edges with 6 Sr, 4 La and 2 Y, and corners with 6 Y. Through its 6 Se, Sr2 shares edges with 6 Sr, 2 La and 4 Y, and corners with 6 La. Through its 6 Se, La shares edges with 6 Sr, 2 La and 4 Y, and corners with 6 Sr. Through its 6 Se, Y shares edges with 6 Sr, 4 La and 2 Y, and corners with 6 Sr.", "The formation energy is relative to fcc Sr (ferromagnetic in r²SCAN+rVV10, unlike the real metal; the moments lower that metal by about 8 meV per Sr atom), double hcp La, hcp Y (ferromagnetic in r²SCAN+rVV10, unlike the real metal; the moments lower that metal by about 40 meV per Y atom) and trigonal Se.", "No lower state came from starting with parallel or opposed spins."], "on_the_method": {"known_error": "On compounds with a large volume per atom in our tests, it missed measured formation enthalpies by 0.06 eV per atom and volumes by 1.7% on average. Its competing phases and elements may have used any of our builds. Put on one zero, their energies agreed within 0.13 meV per atom in nine of ten, but about one magnetic run in fifty ended in another state."}}, "run_times": {"relaxation_and_ground_state": ["The learned potential PET-MAD, first guess at the structure, which DFT may not use (8 atoms): 11 s on 4 vCPUs (AMD EPYC).", "r²SCAN+rVV10 single point, 3 runs (8 atoms): from 10 s (144 k-points, light settings) to 14 s (160 k-points, light settings) on 4 vCPUs (AMD EPYC), summing to 38 s.", "r²SCAN+rVV10 single point, 8 runs: from 8 s (8 atoms, 144 k-points, spin-polarised, light settings) to 16 s (16 atoms, 80 k-points, spin-polarised, light settings) on 16 vCPUs (AMD EPYC), summing to 91 s.", "r²SCAN+rVV10 relaxation, 2 runs (8 atoms, 4 steps): 12 s (168 k-points) and 19 s (384 k-points) on 16 vCPUs (AMD EPYC).", "r²SCAN+rVV10 single point with band energies (8 atoms, 224 k-points, bands at 311 k-points): 10 s on 16 vCPUs (AMD EPYC).", "Together these used 38 vCPU-minutes."]}}